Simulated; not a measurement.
{"formula": "MnSc2UO8", "space_group": "Cmmm", "property": "effective masses", "method": {"name": "r²SCAN+U without spin–orbit coupling or phonons, as the bare bands' conductivity masses, averaged over each edge's carriers at 300 K", "program": "The DFT code and BoltzTraP2 26.3.1", "known_error": "We have no test on magnets or on f bands, whose masses depend strongly on the functional and the U."}, "notes": ["A carrier's mass is the harmonic mean over directions.", "The distance to the next band is the least at one k-point, among the states within 0.1 eV of the edge.", "The masses are averaged over magnetic domains.", "The moments are held in their order, which a real crystal may have lost at 300 K. Another order, even of nearly the same energy, can halve or double a heavy mass.", "These masses can depend strongly on the U, and with the same U two codes differed by a quarter in one of our tests. Real carriers in such a crystal may hop as small polarons, which are left out.", "In reality an actinide's 5f bands are much changed by spin–orbit coupling and by correlation, which are left out, so the figures for any edge that is made of them are only a rough guide.", "The remaining notes are on the crystal's structure and ground state.", "In our tests on oxides, the gap in r²SCAN with a U missed measured ones by 0.5 eV on average, and was about as often too wide as too narrow.", "With spin–orbit coupling a gap in r²SCAN+U is usually too narrow, so it needn't be nearer the real one than the gap without.", "r²SCAN+U can choose the wrong magnetic order, or give one to a crystal that really has none."], "structure": {"cell": {"a": 6.606, "b": 6.807, "c": 6.357}, "sites": [["Mn", "2a", 0, 0, 0], ["Sc", "4l", 0, 0.5, 0.2308], ["U", "2d", 0, 0, 0.5], ["O", "4g", 0.2874, 0, 0], ["O", "4h", 0.3053, 0, 0.5], ["O", "8n", 0, 0.1851, 0.2325]], "relaxed_in": "r²SCAN+U (U = 1.7 eV on Mn and 1 eV on uranium)", "starting_structure": "a calculated one from the Alexandria database"}, "values": {"electron_mass_mₑ": 2.2, "electron_masses_by_direction_mₑ": {"along c": 1.5, "along a": 2.9, "along b": 2.9}, "electron_density_of_states_mass_mₑ": 2.1, "effective_density_of_conduction_states_at_300_K_per_cm3": 7.7e+19, "distance_to_the_next_conduction_band_of_its_spin_eV": 0.12, "hole_mass_mₑ": 2.5, "hole_masses_by_direction_mₑ": {"along c": 1.7, "along a": 3.1, "along b": 3.7}, "hole_density_of_states_mass_mₑ": 2.5, "effective_density_of_valence_states_at_300_K_per_cm3": 9.9e+19, "distance_to_the_next_valence_band_of_its_spin_eV": 0.09}, "ground_state": {"method": "r²SCAN+U", "program": "dft", "energy_above_hull_meV_per_atom": 64, "magnetic_order": "antiferromagnetic"}, "notes_on_the_results": {"notes": ["The magnetic cell is twice as large as the crystal's primitive cell. That folds the bands, so the next band can be the same one, brought from another wavevector."]}, "run_times": {"this_property": ["r²SCAN+U single point with band energies, 5 runs (24 atoms, 128 k-points, spin-polarised): from 41 s (bands at 66 k-points) to 2.1 min (bands at 291 k-points) on 16 vCPUs (Intel Xeon), summing to 7.6 min.", "BoltzTraP2, band interpolation and Boltzmann transport (24 atoms, 16 bands, 488 irreducible k-points): 14 s on 4 vCPUs (AMD EPYC).", "Together these used 2.0 vCPU-hours."]}}